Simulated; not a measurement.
{"formula": "CaMg3GeN4", "space_group": "Cm", "property": "point defect", "of": {"defect": "Mg on Ca's site"}, "method": {"name": "r²SCAN supercell at one k-point, searched from several starting structures in PBEsol, relaxed in VASP, given its energies by single points in our DFT code, corrected for its size, and set against HSE06's band edges", "program": "VASP 6.6.1 for the supercells' structures, with our DFT code for their energies, our DFT code for the band edges and the permittivity, and pydefect 0.10.1 for the correction", "known_error": "This sort of defect wasn't checked systematically, but donors' levels deeper than 0.1 eV were 0.4 eV from measured ones on average, and anion vacancies' 0.6 eV; formation energies were 0.5 eV off for Schottky and Frenkel pairs, nearly all in halides, and a like calculation of neutral oxygen vacancies was 0.8 eV off. All those tests but the oxygen vacancies' had VASP's energies for the supercells, and not our DFT code's. The cells weren't relaxed again in our DFT code, which would usually change the energies only slightly."}, "notes": ["Charges from +2 to −2 were calculated, in a supercell of 72 atoms whose images lie 10.6 Å apart. There, at one mean-value k-point, away from Γ, VASP relaxed 16 defect structures with PBEsol, and then, with r²SCAN, the best at each charge that the defect held. A relaxation stops, often at its first step in the second functional, once it is predicted to gain under 4 meV more in the first or 8 meV in the second, and that gain is counted. One that runs out of steps may have up to 50 meV left. The size correction (after Kumagai and Oba) uses a static permittivity of 10.5 to 15.8 by axis.", "An electron that might trap itself beside it wasn't sought. Only the nearest neighbours are listed, so longer bonds may be left out.", "The remaining notes are on the crystal's structure and ground state.", "The gap in r²SCAN is typically 20 to 30% too narrow, by our tests."], "caution": "Some of these results are doubtful; see the notes after them.", "structure": {"cell": {"a": 11.378, "b": 3.296, "c": 8.249, "beta": 131.99}, "sites": [["Ca", "2a", 0, 0, 0], ["Mg", "2a", 0.1413, 0, 0.7886], ["Mg", "2a", 0.3381, 0, 0.5367], ["Mg", "2a", 0.7895, 0, 0.152], ["Ge", "2a", 0.5856, 0, 0.3785], ["N", "2a", 0.1395, 0, 0.5378], ["N", "2a", 0.3815, 0, 0.1127], ["N", "2a", 0.5566, 0, 0.8377], ["N", "2a", 0.7257, 0, 0.333]], "relaxed_in": "r²SCAN", "starting_structure": "a calculated one, made by putting other elements into a structure from the Materials Project or the Crystallography Open Database and relaxing it with the learned potential PET-OMat"}, "values": {"host_band_gap_eV": 2.32, "stable_charges": null, "transition_levels": null, "formation_energy_with_fermi_level_at_valence_band_top_eV": {"0": 1.17}, "formation_energy_with_fermi_level_in_mid_gap_eV": 1.17, "growth_for_these_energies": {"chemical_potentials_from_elements_at_0_K_eV": {"Mg": -1.26, "Ca": -1.6}, "in_equilibrium_with": ["the phases into which the crystal would decompose, in its place", "solid Mg₃N₂ from the Materials Project", "solid Ca₄GeN₄ from the Materials Project", "solid MgGeN₂ from the Materials Project", "solid Ca₃GeN₃ from OQMD"]}}, "ground_state": {"method": "r²SCAN", "program": "our DFT code", "energy_above_hull_meV_per_atom": 47, "magnetic_order": "none"}, "notes_on_the_results": {"notes": ["Aligned by the mean electrostatic potential, HSE06's valence-band top lies 0.59 eV below r²SCAN's, and its conduction-band bottom 0.12 eV above r²SCAN's, whose gap is 1.62 eV with the supercell's settings. Unless it is said below, a deep level stays put while those edges move, so its depth changes by that edge's shift.", "The formation energies and levels are from single points in our DFT code with r²SCAN, at the same k-point, on the structures that VASP relaxed: the perfect cell's and the defect's at charges of +2 and 0, and also as the trapped hole distorts it. The elements' energies are our DFT code's too, as the chemical potentials are. The structures, the spins, the orbitals that decide which states count and the relaxation that follows a capture are VASP's. So are r²SCAN's own gap and band edges above, and the energy by which the perfect crystal traps a carrier, which therefore compares only roughly with the energies here.", "At a charge of 0, it has 6 N at 2.25 to 2.82 Å, where Ca had 6 N at 2.47 to 2.72 Å. At a charge of +1 the defect has the localised hole. It is shared by two N, which close from 3.19 to 3.04 Å and hold 32% and 30% of its orbital.", "By these energies the crystal can't form from N₂ at 1000 K and 1 bar (−1.03 eV for N), so, of the growths that its competing phases allow, the one that needs the least of that gas is taken, whether or not it is the best. These energies put the crystal 23 meV per atom above its competing phases of other formulas, which is within the functional's error, so it is taken as level with them, which narrows the chemical potentials' range or fixes them.", "The following capture's numbers are only for information, and aren't settled, since the energy of one of its two charges isn't. At a charge of +1 the defect can capture an electron from the conduction-band bottom, which frees 2.06 eV. The atoms then move, by 1.7 amu^½ Å in mass-weighted distance, and give 0.82 eV to phonons, so the emission peaks at 1.24 eV. Of that relaxation, 0.24 eV is the correction for the cell's size, mostly for the ions' polarisation beyond it. The motion and its forces are only those within the cell. By the forces that set off that motion, the phonons' mean energy is 54 meV, and so the Huang–Rhys factor is 15. That makes the band 0.50 eV wide at half its height in the cold, and 0.56 eV at 300 K. The two states' parabolas cross 0.47 eV up, which is the classical barrier to capture without light. Any error in HSE06's gap passes into these energies.", "A hole traps itself beside it by 0.24 eV, and in the perfect crystal by perhaps 0.24 eV, both by VASP, so the defect hardly binds it, and the energy and levels at a charge of +1 aren't counted.", "These numbers aren't settled, and are only for information. With the Fermi level at the valence-band top, the formation energy came out at 1.97 eV at a charge of +2 and 0.90 eV at +1. A localised carrier's energy is from an orbital of the distorted cell without it, and moves with its band edge from r²SCAN to HSE06. Counted from the valence-band top, the runs put the level (+1/0) at 0.26 eV.", "With two or more holes, this defect may have a lower structure than the search found, since the atoms around it can then bond or move in more ways than were tried. So the values that this is likeliest to change aren't given, and the others are for the structures that were found.", "The remaining notes are on the crystal's structure and ground state.", "The crystal lies 47 meV per atom above another structure of this formula, one built by analogy with a form of CaMg₃SiN₄, in space group I4_1/a."]}, "run_times": {"this_property": ["Our DFT code, r²SCAN single point (9 atoms, 81 k-points): 13 s on 4 vCPUs (Intel Xeon).", "Our DFT code, HSE06 single point with band energies (9 atoms, 81 k-points, bands at 2 k-points): 62 s on 16 vCPUs (Intel Xeon).", "Our DFT code, r²SCAN single point with band energies (9 atoms, 192 k-points, bands at 4 k-points): 18 s on 4 vCPUs (Intel Xeon).", "Our DFT code, r²SCAN DFPT Γ-point phonons, permittivity and Born charges with their ground state (9 atoms, 144 k-points, further k-points of its own for the field's response): 4.3 min on 4 vCPUs (Intel Xeon Platinum 8259CL).", "pydefect, finite-size charge corrections, 19 runs: 2 to 4 s each on 4 vCPUs, summing to 42 s.", "Our DFT code, r²SCAN single point, 4 runs (72 atoms, 1 k-point): from 23 s to 30 s (charged cell) on 4 vCPUs (Intel Xeon), summing to 1.8 min.", "Our DFT code, r²SCAN single point with band energies (9 atoms, 192 k-points, bands at 18 k-points): 16 s on 4 vCPUs (Intel Xeon).", "Its runs, timed or not, include those on the perfect crystal, and any on an element, but not those behind its hull of competing phases."]}}